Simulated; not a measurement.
{"title": "Selective deposition: the packing of a layer of BuPO₃H₂ [butylphosphonic acid] on amorphous SiO₂ with 4.1 OH per nm²", "series": [{"series": "Selective deposition: a layer of BuPO₃H₂ [butylphosphonic acid] on each surface", "what_changes": "the surface"}, {"series": "Selective deposition: a layer of each inhibitor on amorphous SiO₂ with 4.1 OH per nm²", "what_changes": "the inhibitor"}], "layer": "a layer of PC₄H₁₀O₃ from BuPO₃H₂, held by O–Si bonds, in place of some of the face's OH", "equation": "BuPO₃H₂ + OH* → PC₄H₁₀O₃* + H₂O", "notation": "A star marks what is bound to the surface.", "method": {"slab": "The slab was cut from a glass that the learned potential PET-MAD-S 1.6 quenched from the melt, and that r²SCAN+rVV10 relaxed to zero stress. Its lower part is held, and the cut bonds there are capped with H or OH. That potential chose which silanols to condense, and annealed the top, and r²SCAN+rVV10 then chose among several forms. For this record DFT relaxed all but the 34 held atoms of the slab's 101 (Si₂₉H₁₂O₆₀), in a periodic cell of 12.05 by 12.04 Å at 91° (1.45 nm²) that is 32.5 Å high.", "dft": "Plane-wave PAW DFT, with a cutoff of 540 eV (around which the plane waves fade out), the Γ point alone, Gaussian smearing of 0.01 eV and a dipole correction. Each gas is one molecule in a box, at the same cutoff. Structures were converged on r²SCAN+rVV10's own forces, nearly always to 0.04 eV/Å, and to 0.1 unless a doubt says otherwise, by our optimiser, in which a learned potential only chooses the next point. Each energy is then a single point with a search for lower electronic states, magnetic ones included. The values in HSE06-D3(BJ), optB88-vdW, rev-vdW-DF2 and ωB97M-V are such single points on r²SCAN+rVV10's structures, and not those methods' own minima or saddles.", "form": "Its form is the product of a first reaction on the clean face: condensation of its O–H with the face's O–H group. Our rule on r²SCAN+rVV10's rates picked it as the likeliest to last, of the forms that were calculated.", "search": "Molecules were added one at a time, from 477 starts in all, which the potential PET-MAD (PET-MAD-S 1.6, learned from r²SCAN without spin), with D3(BJ) added, relaxed and ranked. In that search each took the lowest site that was left, and the earlier ones kept theirs, though DFT may have preferred other sites at each coverage. The best were also annealed from 450 K with a second learned potential. At each listed coverage DFT took a few steps from the best few of each search, and relaxed the lowest. A lower packing may exist.", "lower_forms": "In r²SCAN+rVV10, the search for a precursor's reactions on this layer found the layer with a hole 0.15 eV lower. In r²SCAN+rVV10, a start from the packing of an inhibitor with other tails found the cell with 1 molecule 0.04 eV lower, the cell with 2 molecules 0.22 eV lower, the cell with 3 molecules 0.71 eV lower, the cell with 4 molecules 0.24 eV lower, the cell with 5 molecules 0.44 eV lower and the cell with 6 molecules 0.49 eV lower. DFT relaxed each such form, in which molecules or protons have moved, and perhaps some of the face's own atoms and bonds. The energies below are the lowest forms', but the structures, their other properties and the run times are the first search's. The energy of taking one molecule from the full layer, or of filling its hole, doesn't use that other inhibitor's packing."}, "known_errors": ["This method's transition states missed our check against measurements: r²SCAN+rVV10 put 18 of 19, mostly of small molecules on silicon and metals, lower against the gas than experiments do, and was off by 0.38 eV on average (76% of their mean size, or 3.7 decades in a rate at 250 °C), and rev-vdW-DF2 by 0.30 eV (59%). A second check judged r²SCAN+rVV10's mean errors by pass marks that we fixed beforehand. Its measurements are mostly of small molecules, and its desorptions mostly of weakly bound ones, near 200 K. The 55 free-energy barriers to desorption from metals were 22% off, mostly too high, which passes, but is no better than guessing one value for all (rev-vdW-DF2 was 30% off, mostly too low, and misses). Without Au and Ag r²SCAN+rVV10's error is 32%, which would miss. The 31 on bare oxides and graphite were 18% off, which passes (rev-vdW-DF2 was 29% off, and misses). The 20 prefactors of desorption were 1.5 decades off, mostly too high, which only just passes, but is no better than guessing one value for all. The 16 free-energy barriers to a first reaction on metals were 26% off, mostly too low, which misses (rev-vdW-DF2 was 26% off, mostly too low, and misses). The 14 free-energy barriers to a layer's decomposition on metals were 51% off, mostly too high, which misses, and is no better than guessing one value for all (rev-vdW-DF2 was 50% off, and misses). The worst was four times too high, in a perfect layer that left its fragments no free site, and 3 more layers gave no value. The 10 chances that a precursor reacts at a collision were 4.2 decades off, too high in 8, which misses, and is no better than guessing one value for all (rev-vdW-DF2 was 4.0 decades off, too high in 8, and misses). About half of those references are our estimates from the dose that saturates a face, whereas the calculation is for its best site. The 12 chances that H₂ or CH₄ reacts at a collision with a metal were 1.6 decades off, too high in 12, which passes (rev-vdW-DF2 was 1.0 decades off, too high in 10, and passes). The 43 full layers' densities were 27% off, which misses. On metals the outcome was right for 42 of 43 molecules that react on heating, and 18 of 27 that leave whole, which misses. Another 5 of its slowest cases hadn't ended. No rate was checked for a precursor of Mo, Ru or Hf, on a native oxide, or for any precursor on a layer.", "Of 30 random early layers that were searched again, twice as hard and from another seed, 28 (nine on conductors) were compared in r²SCAN+rVV10, as the other two had since been given another form. The full layer's count changed in 10 (36%), by one molecule in seven and by two in three, so its density is rough. At the same coverage the mean energy of adding moved by 0.05 eV on average (4% of its mean size), either way. The first molecule's moved by over 0.1 eV in five, and by 0.69 eV (32%) at most.", "This is one patch of 1.5 nm² of one glass, whose sites differ from each other and from other patches'. It has strained small rings, and hollows about 5 Å deep.", "Every molecule takes one form, that of the first on the clean face, and counts only if it lies about as close to the face as that. Later reactions, such as further bonds to the face or cross-links, are left out, as are the barriers to adding each molecule. The cell holds a whole number of molecules, so the density comes in steps of 0.69 per nm². A real layer has disorder and gaps that so small a cell can't show.", "Energies are electronic ones, extrapolated to no smearing, with no zero-point, thermal or entropy terms and no spin–orbit coupling. They hold for this slab and coverage, and the slab's size wasn't varied for this case.", "These are calculated steps on ideal slabs, and no forecast of whether or where a film grows, even where the methods agree. A rule that we built on such steps called 22 of 50 published cases of selective deposition rightly (44%), where always saying “no selectivity” gets 25.", "The SiO₂ slab isn't in its lowest form. The values here count from the slab as it was prepared, unless they say otherwise."], "coverages": {"about": "An energy of adding is the equation's, for each molecule that was added since the row before, and is negative where that is favourable. Heights are those of each molecule's top atom above the clean face's four highest heavy atoms. The hidden share and the widest opening (a circle's diameter) are of the molecules' van der Waals spheres, seen from straight above. The spacing is the mean distance to the nearest molecule's foot. Charges are Bader's, for each molecule's largest fragment. All but the energies are r²SCAN+rVV10's.", "in_order": [{"molecules": 0, "per_nm2": 0.0, "protons_on_the_face": {"O–H": 6}, "dipole_e_Å": -0.34, "levels_from_the_vacuum_eV": {"highest_filled": -7.92, "lowest_empty": -1.73}}, {"molecules": 1, "per_nm2": 0.7, "energy_of_adding_eV": {"r²SCAN+rVV10": -1.03, "rev-vdW-DF2": -0.99, "optB88-vdW": -1.17, "HSE06-D3(BJ)": -1.16, "ωB97M-V": -1.01}, "bonds_to_the_face": {"O–Si": {"for_each_molecule": 1.0, "mean_Å": 1.64}}, "hydrogen_bonds": {"the face's O–H to its O": {"for_each_molecule": 2.0, "mean_Å": 1.74}, "its O–H to the face's O": {"for_each_molecule": 1.0, "mean_Å": 1.69}}, "heights_Å": [6.5], "spacing_Å": 12.0, "hidden_share": 0.22, "widest_opening_Å": 9.5, "charge_e": -0.83, "protons_on_the_face": {"O–H": 5}, "dipole_e_Å": -0.23, "levels_from_the_vacuum_eV": {"highest_filled": -7.89, "lowest_empty": -1.56}}, {"molecules": 2, "per_nm2": 1.4, "bonds_to_the_face": {"O–Si": {"for_each_molecule": 1.0, "mean_Å": 1.64}}, "hydrogen_bonds": {"the face's O–H to its O": {"for_each_molecule": 1.0, "mean_Å": 1.64}}, "heights_Å": [3.3, 3.6], "spacing_Å": 6.3, "hidden_share": 0.51, "widest_opening_Å": 4.9, "charge_e": -0.81, "protons_on_the_face": {"O–H": 4}, "dipole_e_Å": -0.19, "levels_from_the_vacuum_eV": {"highest_filled": -7.48, "lowest_empty": -1.56}}, {"molecules": 3, "per_nm2": 2.1, "bonds_to_the_face": {"O–Si": {"for_each_molecule": 1.0, "mean_Å": 1.62}}, "hydrogen_bonds": {"the face's O–H to its O": {"for_each_molecule": 0.3, "mean_Å": 1.61}}, "heights_Å": [3.3, 3.8, 6.9], "spacing_Å": 4.5, "hidden_share": 0.71, "widest_opening_Å": 4.5, "charge_e": -0.83, "protons_on_the_face": {"O–H": 3}, "dipole_e_Å": -0.56, "levels_from_the_vacuum_eV": {"highest_filled": -7.46, "lowest_empty": -1.96}}, {"molecules": 4, "per_nm2": 2.8, "bonds_to_the_face": {"O–Si": {"for_each_molecule": 1.0, "mean_Å": 1.63}}, "hydrogen_bonds": {"the face's O–H to its O": {"for_each_molecule": 0.5, "mean_Å": 1.65}, "its O–H to the face's O": {"for_each_molecule": 0.2, "mean_Å": 1.92}}, "heights_Å": [3.4, 5.7, 6.4, 6.6], "spacing_Å": 4.5, "hidden_share": 0.83, "widest_opening_Å": 2.7, "charge_e": -0.83, "protons_on_the_face": {"O–H": 2}, "dipole_e_Å": -0.06, "levels_from_the_vacuum_eV": {"highest_filled": -7.06, "lowest_empty": -1.4}}, {"molecules": 5, "per_nm2": 3.4, "is": "the full layer", "bonds_to_the_face": {"O–Si": {"for_each_molecule": 1.0, "mean_Å": 1.62}}, "hydrogen_bonds": {"the face's O–H to its O": {"for_each_molecule": 0.2, "mean_Å": 1.59}, "its O–H to the face's O": {"for_each_molecule": 0.2, "mean_Å": 1.89}}, "heights_Å": [4.0, 5.8, 6.5, 6.8, 6.9], "spacing_Å": 3.8, "hidden_share": 0.88, "widest_opening_Å": 2.2, "charge_e": -0.83, "protons_on_the_face": {"O–H": 1}, "dipole_e_Å": -0.23, "levels_from_the_vacuum_eV": {"highest_filled": -7.11, "lowest_empty": -1.6}}, {"molecules": 6, "per_nm2": 4.1, "is": "one more than the full layer", "bonds_to_the_face": {"O–Si": {"for_each_molecule": 1.0, "mean_Å": 1.63}}, "heights_Å": [4.7, 5.3, 6.1, 6.4, 6.5, 7.5], "spacing_Å": 3.3, "hidden_share": 0.98, "widest_opening_Å": 0.7, "charge_e": -0.84, "dipole_e_Å": -0.27, "levels_from_the_vacuum_eV": {"highest_filled": -7.08, "lowest_empty": -1.58}}]}, "full_layer": {"criterion": "By our own criterion the layer is full once further molecules would each gain over 0.7 eV less than the first, on average. That includes 0.2 eV, as its first molecule lies deeper than in the separate calculation on the clean face. The rest is the least limit that we use.", "molecules": 5, "per_nm2": 3.4, "count_by_each_method_among_the_listed_coverages": {"r²SCAN+rVV10": 5, "rev-vdW-DF2": 5, "optB88-vdW": 5, "HSE06-D3(BJ)": 5, "ωB97M-V": 5}}, "values": [{"quantity": "the energy of adding the first molecule", "eV": {"r²SCAN+rVV10": -1.03, "rev-vdW-DF2": -0.99, "optB88-vdW": -1.17, "HSE06-D3(BJ)": -1.16, "ωB97M-V": -1.01}, "agreement": "The slab's 5 methods with dispersion agree on the sign, and span 0.18 eV, or 17% of r²SCAN+rVV10's value."}, {"quantity": "the mean energy of adding a molecule, up to the full layer", "eV": {"r²SCAN+rVV10": -0.82, "rev-vdW-DF2": -0.73, "optB88-vdW": -0.97, "HSE06-D3(BJ)": -0.9, "ωB97M-V": -0.87}, "agreement": "The slab's 5 methods with dispersion agree on the sign, and span 0.24 eV, or 29% of r²SCAN+rVV10's value."}], "notes": ["The clean slab is the one that is left when the first molecule is taken away again, which lies 0.02 eV below the one that it began as."], "structure": {"about": "The full layer as r²SCAN+rVV10 relaxed it, in Å, without the hydrogens on carbon. The vacuum lies along +z.", "cell_in_the_plane": [[12.05, 0.0], [-0.18, 12.04]], "molecules": ["C 13.34 -1.91 20.89; C 13.30 -1.18 19.56; C 12.28 -1.77 18.60; C 12.25 -1.10 17.23; P 11.69 0.60 17.25; O 11.15 0.93 15.80; O 10.54 0.74 18.28; O 12.84 1.51 17.56; H 12.78 2.82 17.56", "C 3.91 8.05 19.19; C 3.28 8.12 17.81; C 3.68 6.95 16.91; C 5.15 7.01 16.50; P 5.65 5.57 15.57; O 7.22 5.71 15.46; O 5.15 4.31 16.13; O 5.14 5.80 14.08; H 4.53 5.12 13.79", "C 7.19 10.43 21.50; C 6.58 10.75 20.14; C 7.41 10.19 19.00; C 6.76 10.44 17.63; P 7.88 10.09 16.30; O 7.09 10.39 14.94; O 9.18 10.78 16.34; O 7.98 8.51 16.32; H 8.73 8.12 15.84", "C 10.68 6.45 22.07; C 10.83 6.82 20.61; C 11.08 5.61 19.71; C 11.24 6.02 18.25; P 11.50 4.64 17.13; O 11.86 5.35 15.74; O 12.77 3.93 17.57; O 10.28 3.79 16.93; H 9.59 0.99 18.08", "C 6.85 5.37 22.09; C 7.18 5.39 20.60; C 7.20 3.99 19.99; C 7.52 4.05 18.50; P 7.24 2.49 17.67; O 7.50 2.80 16.13; O 8.03 1.35 18.17; O 5.70 2.19 17.76; H 5.21 2.86 17.23"], "atoms_of_the_face_that_they_are_bonded_to": "Si 5.90 11.36 14.41; Si 10.27 0.62 14.48; Si 8.52 5.56 14.48; Si 7.41 1.89 14.80; Si 11.24 6.54 14.82"}, "run_times": ["search for a layer's packing with the learned potential PET-MAD and D3(BJ), 7 runs (119 to 227 atoms): 1 to 820 s each on 32 vCPUs (AMD EPYC, Intel Xeon).", "r²SCAN+rVV10 relaxation, with the learned potential PET-MAD choosing the steps, 4 runs (101 to 165 atoms): 25 to 159 s each on 16 vCPUs (AMD EPYC).", "r²SCAN+rVV10 single point, with a search for lower electronic states, 9 runs (101 to 197 atoms): 74 to 110 s each on 16 vCPUs (AMD EPYC).", "anneals by molecular dynamics, and relaxations with a learned potential, and not DFT, 6 runs (117 to 197 atoms): 135 to 173 s each on one shared H100.", "r²SCAN+rVV10 start of a relaxation, with the learned potential PET-MAD choosing the steps, 30 runs (117 to 197 atoms): 53 to 184 s each on 16 vCPUs (AMD EPYC, Intel Xeon).", "r²SCAN+rVV10 relaxation of a molecule in the DFT code, with the learned potential PET-MAD choosing the steps, 2 runs (3 to 19 atoms): 20 to 40 s each on 8 vCPUs (AMD EPYC).", "r²SCAN+rVV10 single point of a molecule in the DFT code, with a search for lower electronic states, 2 runs (3 to 19 atoms): 19 to 58 s each on 8 vCPUs (AMD EPYC).", "search for a layer's weakest molecule with the learned potential PET-MAD and D3(BJ) (191 atoms): 200 s on 16 vCPUs (AMD EPYC).", "rev-vdW-DF2 single point, with a search for lower electronic states, 8 runs (101 to 197 atoms): 50 to 87 s each on 16 vCPUs (AMD EPYC).", "optB88-vdW single point, with a search for lower electronic states, 8 runs (101 to 197 atoms): 56 to 112 s each on 16 vCPUs (AMD EPYC).", "HSE06-D3(BJ) single point, with a search for lower electronic states, 8 runs (101 to 197 atoms): 13 to 16 s each on one H200.", "ωB97M-V single point, with a search for lower electronic states, 8 runs (101 to 197 atoms): 25 to 32 s each on one H200.", "rev-vdW-DF2 single point of a molecule in the DFT code, with a search for lower electronic states, 2 runs (3 to 19 atoms): 20 to 37 s each on 8 vCPUs (AMD EPYC).", "optB88-vdW single point of a molecule in the DFT code, with a search for lower electronic states, 2 runs (3 to 19 atoms): 21 to 42 s each on 8 vCPUs (AMD EPYC).", "HSE06-D3(BJ) single point of a molecule in the DFT code, with a search for lower electronic states (19 atoms): 9 s on one H200.", "ωB97M-V single point of a molecule in the DFT code, with a search for lower electronic states (19 atoms): 14 s on one H200.", "HSE06-D3(BJ) single point of a molecule in the DFT code, with a search for lower electronic states (3 atoms): 21 s on 8 vCPUs (AMD EPYC).", "ωB97M-V single point of a molecule in the DFT code, with a search for lower electronic states (3 atoms): 62 s on 8 vCPUs (AMD EPYC)."]}